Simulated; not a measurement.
{"formula": "BaSrZrS4", "space_group": "I4mm", "property": "band gap", "method": {"name": "HSE06, without phonons or spin–orbit coupling, but for the values that name the coupling", "program": "dft", "known_error": "In our tests on 150 semiconductors to which it gave 1 to 4 eV, HSE06 missed the measured gap by 0.3 eV on average, and was up to about 1 eV too narrow in ionic ones."}, "notes": ["Coordinates of k are in the reciprocal axes of the conventional cell."], "values": {"band_gap_eV": 1.22, "gap_type": "indirect", "valence_top_at": "zone-boundary point k = (0.5, 0.5, 0)", "conduction_bottom_at": "Γ", "least_direct_gap_eV": 1.49, "least_direct_gap_at": "Γ", "band_gap_with_spin_orbit_eV": 1.22}, "structure": {"cell": {"a": 4.936, "c": 15.425}, "sites": [["Ba", "2a", 0, 0, 0], ["Sr", "2a", 0, 0, 0.2826], ["Zr", "2a", 0, 0, 0.6416], ["S", "2a", 0, 0, 0.4734], ["S", "2a", 0, 0, 0.8065], ["S", "4b", 0, 0.5, 0.1445]], "relaxed_in": "r²SCAN+rVV10", "starting_structure": "a calculated one from the Alexandria database"}, "ground_state": {"method": "r²SCAN+rVV10", "program": "dft", "energy_above_hull_meV_per_atom": 84, "band_gap_eV": 0.77, "magnetic_order": "none"}, "notes_on_the_results": {"notes": ["Spin–orbit coupling doesn't change the gap in r²SCAN on this structure, and so is taken not to change HSE06's."]}, "run_times": {"this_property": ["HSE06 single point with band energies (7 atoms, 72 k-points, bands at 1 k-point): 14 s on 16 vCPUs (Intel Xeon).", "r²SCAN single point, 2 runs (7 atoms): 8 s (75 k-points) and 12 s (243 k-points) on 4 vCPUs (Intel Xeon).", "r²SCAN single point with band energies, 2 runs (7 atoms, 147 k-points): 13 s (bands at 7 k-points) and 22 s (bands at 66 k-points) on 4 vCPUs (Intel Xeon).", "r²SCAN+SOC single point with band energies (7 atoms, 72 k-points, with a search for the band edges over many further k-points): 17 s on 16 vCPUs (Intel Xeon).", "Together these used 12 vCPU-minutes.", "Of these, the runs added for a study of the band edges with spin–orbit coupling (methods run: r²SCAN, r²SCAN+SOC) used 8.2 vCPU-minutes.", "A calculation may also rest on runs that weren't added for it."]}}